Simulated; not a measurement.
{"material": "amorphous AlN", "defect": "interstitial F", "method": "These results are calculated by density functional theory, in the hybrid HSE06 unless a key names another functional. The film is modelled by 6 periodic cells, with no surface, which were chosen from 12 for a low energy and a wide gap. First the learned potential PET-MAD-S 1.6 quenched them from the melt at about 100 K/ps, with springs to keep hot anions from pairing. r²SCAN then aged each by keeping whichever of over 100 local disturbances lowered it, and r²SCAN+rVV10 relaxed it to zero stress. Plain r²SCAN then relaxed its atoms once more. Each site is a random hollow of a cell. The film only relaxes about the defect, and isn't melted or annealed with it, so an impurity that was there during growth may be bonded otherwise. The search can move the defect by a bond or more, and to another place at each charge. Our plane-wave PAW DFT code relaxed each charge at fixed volume and spin, first in r²SCAN (500 eV) from distorted starts and from the neighbouring charges' structures, and then in HSE06 (450 eV) from the best of those, at the k-point (¼, ¼, ¼), with Γ too for the band edges. Spin–orbit coupling and zero-point motion are left out. Charged cells have Kumagai and Oba's correction, and vertical levels that of Gake et al., both in our own code, with the film's dielectric constants from perturbation theory in r²SCAN, at Γ in one to three of its cells.", "known_error": "In our tests, mostly on vacancies, H and main-group guests in oxides and nitrides, a site's thermodynamic level in HSE06 moved by 0.05 eV in VASP at the same structures (root mean square), by 0.2 in a cell four times as large, and by 0.2 with 60% more starts, which moved a mean of six sites by 0.1. Most hardly moved, and a few by 1 eV or more. Those starts moved HSE06's vertical levels by 0.4 eV, and formation energies in both HSE06 and r²SCAN by 0.2, apart from two sites in Si₃N₄. Where we compared them, HSE06's gaps of such cells lay from about 1.5 eV under measured ones (SiO₂ and AlN) to about 1 over (Nb₂O₅), so whether a level near an edge is in a real film's gap isn't settled.", "check_against_measurements": "We found no measured level of an identified defect in an amorphous nitride. In HSE06, eleven vertical levels in amorphous oxides were 0.9 eV from measured absorption, photoemission and detrapping energies (root mean square), which misses our bar of 0.6, though an absorption also has the attraction that these leave out. The error in a change was 1.2 eV, against 2.1 for predicting none. HSE06's thermodynamic levels in two silicate glasses failed against redox potentials in melts: under 80% of pairs were in order, and changes were worse than predicting none. A melt compensates each charge and these cells don't, and the errors follow the defect's charge, by about 1 eV for each unit.", "definitions": "A level is the Fermi level at which two relaxed charges are equal in energy, whatever barrier lies between them. A vertical level keeps the atoms of its first charge, and has no attraction between electron and hole. Each method's edges are its own highest filled and lowest empty levels of the same cell with nothing added. They can be tail states, and they and the film's own traps can lie on the miscoordinated atoms that a fast quench leaves. U is the level at which a charge gains an electron less that at which it loses one. It is given only at sites where every carrier is on or beside the defect, so its mean needn't be the difference of the mean levels. A carrier counts as spread if under about half of it lies in a sphere of 15 atoms' volume. So small a cell can't hold a shallow, hydrogen-like state. A state with no unpaired electron is spin-restricted. Each method has its own state of each charge, which is the lowest that it found, except that one with a spread carrier has to be 0.7 eV lower to count, and one with a carrier trapped elsewhere 0.5 eV. Charges that weren't tried can be lower, as the film itself can trap further carriers. A bond is any contact within 0.45 Å of the covalent radii's sum that no third atom bridges at over 80°. Formation energies have the Fermi level at the method's own valence edge, and exchange atoms with F₂ molecules. They leave out what the glass itself gained, where undoing the defect shows a gain. An atom's spin or share is that in its Voronoi cell.", "charges_tried": ["0", "−1"], "site": "6 of 6", "place_angstrom": [0.71, 0.85, 9.03], "the_host_cells_atoms_by_number_of_bonds_in_r2scan": {"Al": {"4": 51, "5": 3}, "N": {"3": 1, "4": 49, "5": 4}}, "structure_before_relaxing_made_from_the_r2scan_host": {"lattice_angstrom": [[10.345, -0.01, -0.03], [-0.01, 10.449, 0.136], [-0.03, 0.136, 10.866]], "positions_angstrom": {"Al1": [2.64, 5.75, 8.43], "Al2": [3.62, 6.28, 2.15], "Al3": [2.04, 7.48, 6.22], "Al4": [5.3, 8.12, 1.53], "Al5": [7.94, 7.96, 10.66], "Al6": [5.84, 3.14, 5.08], "Al7": [6.92, 2.48, 2.46], "Al8": [7.65, 4.36, 9.12], "Al9": [6.53, 1.86, 7.75], "Al10": [9.34, 6.82, 5.36], "Al11": [10.36, 9.59, 3.05], "Al12": [4.44, 0.67, 1.73], "Al13": [5.62, 0.11, 3.79], "Al14": [2.45, 4.37, 10.92], "Al15": [2.85, 9.92, 7.93], "Al16": [1.67, 7.42, 3.79], "Al17": [7.8, 7.5, 7.73], "Al18": [8.33, 1.03, 4.96], "Al19": [0.64, 2.03, 5.98], "Al20": [1.8, 2.66, 8.92], "Al21": [5.23, 5.73, 10.55], "Al22": [6.14, 2.59, 10.86], "Al23": [9.36, 6.73, 2.47], "Al24": [0.4, 8.05, 8.86], "Al25": [0.54, 1.56, 3.34], "Al26": [3.15, 2.39, 3.88], "Al27": [5.68, 9.65, 6.61], "Al28": [4.69, 4.04, 8.49], "Al29": [10.06, 10.11, 10.99], "Al30": [8.53, 9.84, 7.49], "Al31": [0.27, 9.4, 5.95], "Al32": [2.78, 9.32, 10.89], "Al33": [9.11, 4.09, 4.35], "Al34": [3.48, 5.15, 5.01], "Al35": [10.17, 5.59, 10.41], "Al36": [7.68, 0.61, 10.3], "Al37": [5.56, 6.44, 7.21], "Al38": [9.65, 2.34, 0.02], "Al39": [3.6, 1.76, 6.74], "Al40": [4.8, 7.65, 4.52], "Al41": [7.97, 4.5, 6.61], "Al42": [4.19, 0.7, 9.64], "Al43": [6.62, 5.7, 3.8], "Al44": [1.18, 4.6, 2.5], "Al45": [5.08, 8.02, 9.23], "Al46": [2.92, 10.09, 4.82], "Al47": [0.63, 4.9, 7.14], "Al48": [1.4, 7.38, 0.96], "Al49": [4.95, 3.97, 2.18], "Al50": [7.71, 8.61, 4.57], "Al51": [1.81, 1.55, 1.06], "Al52": [8.36, 4.76, 1.29], "Al53": [7.67, 10.29, 2.05], "Al54": [9.46, 1.95, 8.0], "N55": [5.98, 4.13, 9.87], "N56": [0.46, 7.91, 2.46], "N57": [3.27, 7.87, 1.24], "N58": [9.7, 2.33, 4.52], "N59": [6.03, 7.5, 10.78], "N60": [3.22, 0.49, 0.4], "N61": [3.07, 8.22, 4.76], "N62": [5.84, 9.87, 2.08], "N63": [0.7, 6.13, 8.79], "N64": [7.28, 4.28, 4.94], "N65": [0.55, 7.65, 5.19], "N66": [1.05, 10.38, 4.45], "N67": [7.84, 1.72, 0.98], "N68": [8.13, 6.94, 3.87], "N69": [2.37, 2.3, 5.52], "N70": [3.87, 0.68, 3.49], "N71": [0.99, 8.83, 10.5], "N72": [4.44, 6.21, 8.76], "N73": [2.98, 4.07, 9.14], "N74": [9.6, 5.1, 5.93], "N75": [1.31, 5.5, 0.75], "N76": [8.6, 8.37, 6.25], "N77": [0.31, 0.53, 1.61], "N78": [4.03, 4.94, 0.94], "N79": [1.45, 8.81, 7.45], "N80": [6.04, 1.22, 9.56], "N81": [8.82, 8.44, 8.93], "N82": [5.07, 6.1, 5.5], "N83": [7.96, 3.04, 7.82], "N84": [8.89, 6.48, 0.65], "N85": [5.23, 2.29, 1.53], "N86": [1.81, 2.74, 2.59], "N87": [3.94, 10.38, 6.47], "N88": [1.17, 2.86, 10.68], "N89": [6.04, 8.19, 7.69], "N90": [8.58, 10.01, 3.69], "N91": [6.69, 1.64, 4.13], "N92": [2.9, 1.29, 8.42], "N93": [3.86, 9.33, 9.39], "N94": [2.34, 5.64, 6.58], "N95": [5.27, 6.83, 2.89], "N96": [7.3, 5.74, 7.82], "N97": [5.13, 2.9, 6.97], "N98": [8.31, 9.46, 0.56], "N99": [9.69, 4.82, 2.73], "N100": [4.41, 3.75, 4.01], "N101": [9.81, 0.56, 6.61], "N102": [7.1, 0.41, 6.77], "N103": [9.38, 1.06, 9.64], "N104": [6.82, 4.38, 2.23], "N105": [5.96, 9.05, 4.88], "N106": [8.92, 4.17, 10.49], "N107": [0.53, 3.06, 7.61], "N108": [2.39, 5.72, 3.46], "F109": [0.71, 0.85, 9.03]}}, "gap_in_hse06_ev": 3.47, "gap_in_r2scan_ev": 2.75, "levels": [{"charges": "0/−1", "above_valence_edge_in_hse06_ev": 0.85, "below_conduction_edge_in_hse06_ev": 2.62, "above_valence_edge_in_r2scan_ev": 0.37, "notes_on_hse06": ["Here a carrier lies mainly on the film's atoms beyond the defect's first neighbours at charge 0, in a trap that the film has anyway or that the defect made."]}], "states_in_hse06": [{"charge": "0", "unpaired_electrons": 1, "carriers": "some trapped elsewhere in the film", "lowest_of_the_charges_tried_at_fermi_levels": "below 0.85 eV", "formation_energy_in_hse06_ev": -2.36, "formation_energy_in_r2scan_ev": -2.66, "bonds_of_the_added_F": "Al at 1.79, Al at 2.11 Å", "atoms_with_most_spin": [{"atom": "N82", "spin": 0.79, "from_the_added_atom_angstrom": 6.6, "bonds": "Al at 1.86, Al at 1.91, Al at 1.96 Å"}], "other_minima": [{"uncorrected_energy_over_this_in_hse06_ev": 0.12, "unpaired_electrons": 1}], "unpaired_electrons_tried_in_either_method": [1], "starts": {"HSE06": 2, "r²SCAN": 14}, "largest_force_ev_per_angstrom": 0.008, "relaxed_positions_of_atoms_that_moved_over_0.15_angstrom": {"Al15": [2.69, 9.91, 7.98], "Al21": [5.08, 5.72, 10.45], "Al28": [4.48, 3.5, 8.57], "Al34": [3.3, 4.99, 5.05], "Al37": [5.45, 6.41, 7.43], "Al43": [6.78, 5.7, 3.53], "N64": [7.23, 4.42, 4.89], "N69": [2.44, 2.46, 5.55], "N72": [4.27, 6.48, 8.89], "N73": [2.88, 4.23, 9.15], "N82": [4.75, 6.11, 5.73], "N87": [3.81, 10.38, 6.54], "N92": [3.55, 1.88, 8.54], "N97": [5.27, 2.9, 6.82], "F109": [1.49, 0.59, 8.53]}}, {"charge": "−1", "unpaired_electrons": 0, "lowest_of_the_charges_tried_at_fermi_levels": "above 0.85 eV", "formation_energy_in_hse06_ev": -1.52, "formation_energy_in_r2scan_ev": -2.29, "correction_included_in_hse06_ev": 0.1, "bonds_of_the_added_F": "Al at 1.79, Al at 2.15 Å", "unpaired_electrons_tried_in_either_method": [0], "starts": {"HSE06": 1, "r²SCAN": 9}, "largest_force_ev_per_angstrom": 0.012, "relaxed_positions_of_atoms_that_moved_over_0.15_angstrom": {"Al15": [2.7, 9.87, 7.97], "Al21": [5.09, 5.73, 10.41], "Al28": [4.49, 3.5, 8.56], "N72": [4.32, 6.46, 8.82], "N73": [2.89, 4.24, 9.15], "N92": [3.55, 1.88, 8.55], "N97": [5.27, 2.87, 6.83], "F109": [1.51, 0.56, 8.53]}}]}